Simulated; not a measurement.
{"formula": "TiNb6Mo3", "space_group": "P2_1/m", "property": "relaxed structure and formation energy", "method": {"name": "r²SCAN", "program": "dft", "known_error": "On alloys and other crystals with few anions or none in our tests, it missed measured formation enthalpies by 0.05 eV per atom and volumes by 1.5% on average. Its competing phases and elements may have used any of our builds. Put on one zero, their energies agreed within 0.13 meV per atom in nine of ten, but about one magnetic run in fifty ended in another state."}, "notes": ["A learned potential took the relaxation's first steps, and DFT finished it. No distortion of lower symmetry was looked for, except any that an order of spins or orbitals brings, so the crystal may be unstable against one.", "The hull is built from a list of measured and predicted phases of these elements, in the same method. Most of those were relaxed by a learned potential and then loosely by DFT, which in a few left the potential's cell as it was.", "In our tests the cohesive energies of 22 transition metals missed by 0.4 eV per atom on average, and a compound carries its elements' errors in proportion.", "The states at the Fermi level are averaged over about 0.1 eV.", "A label such as Nb1 counts that element's sites, in the structure's order.", "The formation energy is relative to ω-Ti (lower in r²SCAN than its usual form), bcc Nb and bcc Mo.", "Our list of phases has no other structure of this formula, so none was compared."], "values": {"formation_energy_eV_per_atom": -0.071, "energy_above_hull_meV_per_atom": 19, "cohesive_energy_eV_per_atom": 6.09, "band_gap_eV": 0.0, "states_at_fermi_level_per_eV_per_atom": 0.92, "unenhanced_sommerfeld_coefficient_mJ_per_K2_per_mol_of_atoms": 2.17, "density_g_per_cm3": 8.67, "volume_Å3_per_atom": 17.1, "magnetic_order": "none", "dimensions_of_bonding": 3, "is_polar": false, "nearest_neighbours_Å": {"Nb–Mo": 2.74, "Nb–Nb": 2.8, "Ti–Nb": 2.83}, "neighbours": {"Ti": "10 Nb at 2.83 to 3.18 Å, 2 Ti at 3.16 Å and 2 Mo at 3.28 and 3.29 Å", "Nb1": "4 Mo (3 at 2.74 and 1 at 2.79 Å), 7 Nb (1 at 2.80 and 6 at 3.17 to 3.50 Å) and 3 Ti (1 at 2.86 and 2 at 2.87 Å)", "Nb2": "5 Mo (3 at 2.79, 1 at 2.80 and 1 at 2.83 Å), 8 Nb at 2.83 to 3.36 Å and 1 Ti at 2.89 Å", "Nb3": "7 Mo (5 at 2.80, 1 at 2.83 and 1 at 2.84 Å) and 7 Nb at 2.92 to 3.22 Å", "Nb4": "4 Mo (2 at 2.74 and 2 at 2.77 Å), 7 Nb at 2.82 to 3.50 Å and 3 Ti (1 at 2.83 and 2 at 2.87 Å)", "Nb5": "8 Nb at 2.80 to 2.92 Å, 2 Ti at 3.18 Å and 4 Mo (1 at 3.27 and 3 at 3.29 Å)", "Nb6": "4 Mo (3 at 2.77 and 1 at 2.83 Å), 9 Nb at 2.83 to 3.36 Å and 1 Ti at 2.89 Å", "Mo1": "11 Nb (8 at 2.77 to 2.83 and 3 at 3.27 to 3.29 Å) and 3 Mo (2 at 3.24 and 1 at 3.27 Å)", "Mo2": "9 Nb (8 at 2.74 to 2.84 and 1 at 3.29 Å), 4 Mo (2 at 3.23 and 2 at 3.24 Å) and 1 Ti at 3.29 Å", "Mo3": "8 Nb at 2.74 to 2.80 Å, 5 Mo (4 at 3.24 and 1 at 3.27 Å) and 1 Ti at 3.28 Å"}, "lowest_mixture_of_other_formulas": [{"formula": "Nb2Mo", "space_group": "I4/mmm", "share_of_atoms": 0.9, "formation_energy_eV_per_atom": -0.1, "structure_is_from": "Alexandria"}, {"formula": "Ti", "share_of_atoms": 0.1}], "energy_above_that_mixture_meV_per_atom": 19}, "structure": {"cell": {"a": 7.988, "b": 4.546, "c": 9.764, "beta": 105.21}, "sites": [["Ti", "2e", 0.0474, 0.25, 0.4039], ["Nb", "2e", 0.165, 0.25, 0.7066], ["Nb", "2e", 0.3544, 0.25, 0.2995], ["Nb", "2e", 0.5501, 0.25, 0.9018], ["Nb", "2e", 0.7378, 0.25, 0.4927], ["Nb", "2e", 0.8562, 0.25, 0.7909], ["Nb", "2e", 0.9433, 0.25, 0.0971], ["Mo", "2e", 0.2491, 0.25, 0.0026], ["Mo", "2e", 0.4502, 0.25, 0.6003], ["Mo", "2e", 0.6499, 0.25, 0.1987]], "relaxed_in": "r²SCAN", "before_relaxation": {"source": "a calculated one from the Alexandria database", "space_group": "P2_1/m", "cell": {"a": 8.009, "b": 4.588, "c": 9.748, "beta": 105.22}, "sites": [["Ti", "2e", 0.0472, 0.25, 0.4042], ["Nb", "2e", 0.1629, 0.25, 0.7057], ["Nb", "2e", 0.3535, 0.25, 0.2996], ["Nb", "2e", 0.5502, 0.25, 0.9016], ["Nb", "2e", 0.7398, 0.25, 0.4936], ["Nb", "2e", 0.8551, 0.25, 0.7918], ["Nb", "2e", 0.9442, 0.25, 0.0976], ["Mo", "2e", 0.2494, 0.25, 0.0026], ["Mo", "2e", 0.45, 0.25, 0.6], ["Mo", "2e", 0.6502, 0.25, 0.1991]]}}, "notes_on_the_results": {"notes": ["The relaxed crystal is itself among the listed phases, one from Alexandria.", "No lower state came from starting with parallel or opposed spins."]}, "run_times": {"relaxation_and_ground_state": ["The learned potential PET-MAD, first guess at the structure, which DFT may not use (20 atoms): 9 s on 4 vCPUs (AMD EPYC).", "r²SCAN single point, 22 runs: from 17 s (20 atoms, 96 k-points, light settings) to 3.5 min (20 atoms, 96 k-points, spin-polarised, light settings) on 4 vCPUs, summing to 34 min.", "r²SCAN relaxation, 2 runs (20 atoms): 22 s (120 k-points, 7 steps) and 31 s (270 k-points, 4 steps) on 16 vCPUs (AMD EPYC).", "r²SCAN single point with band energies (20 atoms, 140 k-points, bands at 200 k-points): 23 s on 16 vCPUs (AMD EPYC).", "Together these used 2.6 vCPU-hours."]}}